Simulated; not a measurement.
{"formula": "Cs2Rb3TlF6", "space_group": "C2/m", "property": "refractive index and optical absorption", "method": {"name": "r²SCAN by independent particles, moved to HSE06's gap, without excitons, local fields, phonons or spin–orbit coupling", "program": "dft", "known_error": "In our tests on 54 crystals with direct gaps over 1.2 eV, it missed the refractive index measured below the gap by 3% on average, while Abbe numbers were about a quarter too high, and absorption near the edge was often only half the measured."}, "notes": ["If p, d or f levels of Tl form a band edge, spin–orbit coupling mixes them, which can shrink the spread between polarisations.", "The onsets share the error of HSE06's gap. In our tests on ten halides of Tl or Pb, HSE06 without spin–orbit coupling missed the measured gap by 0.3 eV on average, either way.", "In our tests on five halides of Tl or Pb, HSE06's gap with the coupling was 0.4 to 1.0 eV narrower than the measured one.", "Coordinates of k are in the reciprocal axes of the conventional cell.", "The remaining notes are on the crystal's structure and ground state.", "Without spin–orbit coupling, the gap in r²SCAN of a halide of Tl or Pb is typically about 10% too narrow.", "With spin–orbit coupling a gap in r²SCAN is usually too narrow, so it needn't be nearer the real one than the gap without."], "caution": "Some of these results are doubtful; see the notes after them.", "structure": {"cell": {"a": 17.725, "b": 4.062, "c": 8.153, "beta": 103.26}, "sites": [["Cs", "4i", 0.3342, 0, 0.1699], ["Rb", "2a", 0, 0, 0], ["Rb", "4i", 0.3347, 0, 0.6644], ["Tl", "2c", 0, 0, 0.5], ["F", "4i", 0.1614, 0, 0.0941], ["F", "4i", 0.1638, 0, 0.5693], ["F", "4i", 0.4964, 0, 0.7448]], "relaxed_in": "r²SCAN", "starting_structure": "a calculated one from the Alexandria database"}, "values": {"refractive_index_at_long_wavelengths": 1.57, "electronic_permittivity": 2.46, "refractive_index_at_589_nm": 1.59, "birefringence_at_long_wavelengths": 0.007, "birefringence_at_589_nm": 0.008, "abbe_number": 46, "onset_of_direct_absorption_at_1_per_μm_eV": 5.59, "onset_above_band_gap_eV": 0.01, "onset_of_direct_absorption_at_10_per_μm_eV": 5.61, "direct_absorption_at_589_nm_per_μm": 0, "efficiency_of_an_ideal_solar_cell_0.5_μm_thick_by_direct_absorption_percent": 0.0}, "ground_state": {"method": "r²SCAN", "program": "dft", "energy_above_hull_meV_per_atom": 20, "magnetic_order": "none"}, "notes_on_the_results": {"notes": ["Every transition is moved up by 0.81 eV, which makes the least direct gap 5.59 eV, as in HSE06. That is also its band gap, to within 0.02 eV.", "The transition across r²SCAN's least direct gap, at the zone-boundary point k = (0.5, 0.5, −0.5), is allowed: its Kane energy 2|p|²/m is 1.98 eV, as a mean over polarisations.", "Some polarisation reaches 1 per μm at 5.59 eV, and at 6.23 eV all of them do, a spread of 0.64 eV. The first polarisation lies along b and the last at 3° from a, 90° apart.", "Up to 13 eV, the mean ε₂, smoothed by 0.1 eV, has 5 peaks, of which the lowest in energy and the most prominent are 0.73 at 5.7 eV, 1.9 at 6.5 eV, 1.5 at 7.1 eV and 1.6 at 10.0 eV.", "Spin–orbit coupling, which is left out, narrows the least direct gap by 0.30 eV, and may move the onsets by as much."]}, "run_times": {"this_property": ["HSE06 single point with band energies (12 atoms, 25 k-points, bands at 8 k-points): 21 s on 16 vCPUs (Intel Xeon).", "r²SCAN single point with independent-particle optics (12 atoms, 80 k-points, 103 bands, k·p interpolation between the k-points): 77 s on 4 vCPUs (Intel Xeon).", "r²SCAN single point with independent-particle optics (12 atoms, 80 k-points, 1 k-point for the optics, 31 empty bands): 22 s on 4 vCPUs (Intel Xeon).", "Together these used 12 vCPU-minutes."]}}